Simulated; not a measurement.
{"formula": "Mg2Au8In", "space_group": "Immm", "property": "Mössbauer parameters", "of": {"nucleus": "197Au"}, "method": {"name": "r²SCAN", "program": "dft", "known_error": "Those of linear gold(I) were 11 to 38% too small, and those of square-planar gold(III) up to 1.9 mm/s off, most of all where the measured one is near zero."}, "notes": ["Spin–orbit coupling is left out, which can move the gradients at and beside Au and In. In our tests it moved some heavy elements' by next to nothing, and Bi's in Bi₂Se₃ by over half.", "Where the asymmetry is near 1, the signs and Vzz's axis say little."], "caution": "Some of these results are doubtful; see the notes after them.", "structure": {"cell": {"a": 4.508, "b": 6.791, "c": 13.112}, "sites": [["Mg", "4i", 0, 0, 0.1958], ["Au", "4g", 0, 0.209, 0], ["Au", "4j", 0.5, 0, 0.3311], ["Au", "8l", 0, 0.29, 0.3567], ["In", "2c", 0.5, 0.5, 0]], "relaxed_in": "r²SCAN", "starting_structure": "a calculated one from the Alexandria database"}, "values": {"sites": {"Au1": {"isomer_shift_mm_per_s": null, "quadrupole_splitting_mm_per_s": -0.57, "Vzz_1e21_V_per_m2": -5.05, "asymmetry": 0.61, "Vzz_axis": "along c"}, "Au2": {"isomer_shift_mm_per_s": null, "quadrupole_splitting_mm_per_s": 0.97, "Vzz_1e21_V_per_m2": 8.63, "asymmetry": 0.63, "Vzz_axis": "along a"}, "Au3": {"isomer_shift_mm_per_s": null, "quadrupole_splitting_mm_per_s": 1.49, "Vzz_1e21_V_per_m2": 12.2, "asymmetry": 0.99}}}, "ground_state": {"method": "r²SCAN", "program": "dft", "energy_above_hull_meV_per_atom": 51, "magnetic_order": "none"}, "notes_on_the_results": {"notes": ["The parameters are for atoms at rest. Velocities are for the γ ray of 77.3 keV. The splitting has the sign of eQVzz, for the ground level's tabulated quadrupole moment Q of +547 mb (Stone, IAEA, INDC(NDS)-0833, 2021). A site's number counts its element's sites in the structure's order.", "At Au1 the isomer shift comes out as +1.24 mm/s.", "At Au1, a coarser mesh of k-points changes the quadrupole splitting by 0.04 mm/s.", "At Au2 the isomer shift comes out as +0.61 mm/s.", "At Au3 the isomer shift comes out as +2.27 mm/s.", "At Au3 the asymmetry is so near 1 that the quadrupole splitting and Vzz have no sign.", "By Löwdin's projections in the DFT code, Au1's d orbitals hold 9.78 electrons, and dxy + dx²−y² − (dxz + dyz)/2 − dz² is −0.01, with z along the axis of Vzz; Au2's d orbitals hold 9.78 electrons, and dxy + dx²−y² − (dxz + dyz)/2 − dz² is −0.01, with z along the axis of Vzz; Au3's d orbitals hold 9.78 electrons, and dxy + dx²−y² − (dxz + dyz)/2 − dz² is −0.04, with z along the axis of Vzz. These counts move charge from anions to cations, so they compare only between sites with like neighbours, and to about 0.03 electron. A positive imbalance makes Vzz more positive, but uneven p orbitals, which aren't counted, often outweigh it.", "The isomer shift is against a source in Pt, from the density at the nucleus by a straight line that is fitted to the measured shifts of 12 sites. It misses those by nearly a fifth of their range, so the shift isn't given as a value."]}, "run_times": {"this_property": ["r²SCAN single point with electric field gradients (11 atoms, 960 k-points): 74 s on 4 vCPUs (Intel Xeon).", "r²SCAN single point with electric field gradients on a coarser k-mesh as a check (11 atoms, 480 k-points): 42 s on 4 vCPUs (Intel Xeon).", "r²SCAN single point (11 atoms, 480 k-points): 38 s on 4 vCPUs (AMD EPYC).", "Together these used 10 vCPU-minutes."]}}